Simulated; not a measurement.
{"material": "HfO2 with Mg on 3.12% of the cation sites and Ta on 6.25% of the cation sites, stress-free", "wanted": "its permittivity, stiffness and piezoelectric constants", "series": ["Fluorite oxides with 1 Mg on cation sites and 2 Ta on cation sites, in a cell of 32 formula units, stress-free: the host changes", "HfO2 with 1 X on cation sites and 2 Ta on cation sites, in a cell of 32 formula units, stress-free: the element X changes", "HfO2 with n Mg on cation sites and 2n Ta on cation sites, in a cell of 32 formula units, stress-free: the number n changes"], "method": "Plane-wave PAW DFT in our DFT code, at 0 K, in a neutral periodic cell of 32 formula units, Hf29Ta2MgO64, with a smooth cutoff centred at 570 eV (510 in HSE06). Structures were searched with the learned potential PET-MAD, and relaxed on the forces of r²SCAN+rVV10. The cations are in one fixed quasi-random arrangement. The search for the tetragonal phase leans against forms in which Hf and Zr lose their eighth bond, so such a form can lie lower. The cell's edges are relaxed and its angles held, but for the monoclinic one. Values in r²SCAN, PBEsol, LDA and HSE06 are each relaxed again in that functional, on its own lattice. Gaps are between the last filled and the first empty level on four k-points that include Γ, after a search for lower electronic states. Optical permittivities and Born charges are by perturbation theory, on k-points that our DFT code refines. The ions' harmonic response, the stiffness and the Berry phases are by finite differences on the k-point (¼, ¼, ¼), and in HSE06 on those four points.", "definitions": "Permittivities are relative and at fixed strain, stiffnesses are at fixed field, and piezoelectric constants are the proper ones. All are those of one domain, with no part from moving walls, hopping defects or a change of phase. Axes 1, 2 and 3 are x, y and z, which lie along or near each cell's a, b and c. In the polar phase a is the long axis, and c points along the polarisation as counted from the fluorite structure. The tetragonal phase has a cell like the fluorite's, and its fourfold axis is that of its largest shift, which is usually a. d33f is along c, with the plane across it clamped. A mean is a third of the trace. The effective polar frequency is that at which one vibration with all the Born charges' strength would give the ions' part of the permittivity. The shifts are means along axis 3, for a field or a strain along it, and linearity is tested only there. Coordinations are Hoppe's effective ones.", "known_errors": ["Mean errors of r²SCAN+rVV10 against measurements at room temperature, with marks that were set beforehand: monoclinic and polar fluorites' static permittivity, 17% on 4 values (mark 25%); bulk yttria-stabilised zirconia's static permittivity, 21% on 4 values (mark 20%) and 44% on 1 change with doping, which misses; doped tetragonal and cubic films' static permittivity, 41% on 6 values (mark 25%), which misses; yttria-stabilised zirconia's optical permittivity, 9% on 1 value (mark 10%).", "For HfO2 and its alloys alone, the sizes were off by these amounts: static permittivity −31 to +145% (8 values).", "For ZrO2 and its alloys alone, the sizes were off by these amounts: static permittivity −11 to +27% (6 values); optical permittivity +9% (1 value).", "Laboratories differ by up to about half on these permittivities. Stiffnesses, piezoelectric constants, strained films and uncompensated vacancies weren't checked against measurements.", "Against denser k-meshes, in one or two doped cells, the semilocal permittivities, stiffnesses and e33 moved by 0.2% at most, and the shears' e by under 2%, but the one k-point splits tetragonal HfO2's two equal principal values by up to 6%.", "In 16 polar cells VASP, along our DFT code's patterns of shifts, differed on average by 2.9% in the ions' part of ε33, 3.7% in e33 and 0.6% in C33.", "In 3 doped hafnias, the standard deviation between two or three quasi-random arrangements was 0 to 2% in the monoclinic phase's mean static permittivity, 1 to 5% in the polar one's, 18 to 39% in the tetragonal one's and 7 to 43% in e33.", "In 5 doped zirconias, the standard deviation between two or three quasi-random arrangements was 0 to 1% in the monoclinic phase's mean static permittivity, 1 to 10% in the polar one's, 2 to 7% in the tetragonal one's and 3 to 32% in e33."], "doubts": ["Some of these results are doubtful; see the notes after them."], "phases": {"polar orthorhombic (Pca2₁)": {"mean_static_permittivity": {"r²SCAN+rVV10": 21.4, "r²SCAN": 22.2, "PBEsol": 22.8, "LDA": 21.5, "HSE06": 21.4}, "static_permittivity_11_22_33": {"r²SCAN+rVV10": [19.1, 23.4, 21.8], "r²SCAN": [19.6, 24.4, 22.6], "PBEsol": [20.4, 25.3, 22.7], "LDA": [19.4, 23.9, 21.3], "HSE06": [18.8, 23.3, 22.0]}, "mean_optical_permittivity": {"r²SCAN+rVV10": 4.76, "r²SCAN": 4.73, "PBEsol": 5.17, "LDA": 5.19, "HSE06": 4.44}, "e33_C_per_m2": {"r²SCAN+rVV10": -1.41, "r²SCAN": -1.31, "PBEsol": -1.34, "LDA": -1.47, "HSE06": -1.33}, "e31_C_per_m2": {"r²SCAN+rVV10": -1.72, "r²SCAN": -2.04, "PBEsol": -1.67, "LDA": -1.37, "HSE06": -2.08}, "e32_C_per_m2": {"r²SCAN+rVV10": -1.47, "r²SCAN": -1.49, "PBEsol": -1.42, "LDA": -1.37, "HSE06": -1.45}, "e15_C_per_m2": {"r²SCAN+rVV10": -0.26, "r²SCAN": -0.33, "PBEsol": -0.25, "LDA": -0.18, "HSE06": -0.35}, "e24_C_per_m2": {"r²SCAN+rVV10": 0.63, "r²SCAN": 0.62, "PBEsol": 0.68, "LDA": 0.7, "HSE06": 0.53}, "d33_pm_per_V": {"r²SCAN+rVV10": -2.1, "r²SCAN": -1.6, "PBEsol": -2.0, "LDA": -2.5, "HSE06": -1.7}, "d31_pm_per_V": {"r²SCAN+rVV10": -3.1, "r²SCAN": -4.5, "PBEsol": -3.1, "LDA": -1.8, "HSE06": -4.8}, "d32_pm_per_V": {"r²SCAN+rVV10": -1.8, "r²SCAN": -1.6, "PBEsol": -1.8, "LDA": -1.8, "HSE06": -1.4}, "d15_pm_per_V": {"r²SCAN+rVV10": -2.7, "r²SCAN": -3.7, "PBEsol": -2.8, "LDA": -1.8, "HSE06": -4.0}, "d24_pm_per_V": {"r²SCAN+rVV10": 6.6, "r²SCAN": 6.6, "PBEsol": 7.6, "LDA": 7.5, "HSE06": 5.5}, "d33f_pm_per_V": {"r²SCAN+rVV10": -3.51, "r²SCAN": -3.24, "PBEsol": -3.51, "LDA": -3.71, "HSE06": -3.27}, "C11_C22_C33_GPa": {"r²SCAN+rVV10": [397, 412, 401], "r²SCAN": [369, 409, 403], "PBEsol": [379, 392, 383], "LDA": [420, 412, 397], "HSE06": [361, 415, 408]}, "C23_C13_C12_GPa": {"r²SCAN+rVV10": [131, 113, 151], "r²SCAN": [129, 102, 139], "PBEsol": [127, 112, 147], "LDA": [136, 129, 167], "HSE06": [129, 98, 136]}, "C44_C55_C66_GPa": {"r²SCAN+rVV10": [96, 96, 137], "r²SCAN": [94, 89, 131], "PBEsol": [89, 89, 129], "LDA": [94, 98, 139], "HSE06": [97, 87, 130]}, "Hill_bulk_and_shear_moduli_GPa": {"r²SCAN+rVV10": [222, 118], "r²SCAN": [213, 115], "PBEsol": [214, 111], "LDA": [232, 118], "HSE06": [211, 115]}, "gap_eV": {"r²SCAN+rVV10": 4.18, "r²SCAN": 4.2, "PBEsol": 3.69, "LDA": 3.67, "HSE06": 5.39}, "lattice_constants_A": {"r²SCAN+rVV10": [5.224, 5.004, 5.035], "r²SCAN": [5.241, 5.016, 5.051], "PBEsol": [5.221, 5.004, 5.034], "LDA": [5.174, 4.964, 4.989], "HSE06": [5.239, 5.02, 5.052]}, "what_explains_them_in_r²SCAN+rVV10": {"volume_per_cation_site_A3": 32.9, "density_g_per_cm3": 10.389, "by_element": {"Ta": {"coordination": 6.7, "bond_A": 2.046, "bader_charge_e": 3.04, "mean_born_charge_e": 6.18, "shift_against_O_pm_per_MV_per_cm": 0.61, "shift_against_O_pm_per_percent_of_strain": -0.86}, "Hf": {"coordination": 6.7, "bond_A": 2.129, "bader_charge_e": 2.73, "mean_born_charge_e": 5.21, "shift_against_O_pm_per_MV_per_cm": 0.68, "shift_against_O_pm_per_percent_of_strain": -1.03}, "Mg": {"coordination": 6.3, "bond_A": 2.157, "bader_charge_e": 1.78, "mean_born_charge_e": 2.39, "shift_against_O_pm_per_MV_per_cm": 0.85, "shift_against_O_pm_per_percent_of_strain": -1.37}, "O": {"coordination": 3.4, "bond_A": 2.122, "bader_charge_e": -1.36, "mean_born_charge_e": -2.59}}, "largest_shear_stress_that_the_held_shape_leaves_GPa": 0.5, "anions'_mean_polar_shift_A": 0.283, "effective_polar_frequency_per_cm": 310, "ions'_part_of_the_permittivity_33": {"linear": 17.1, "between fields of ±1 MV/cm": 17.1}, "with_the_ions_clamped": {"e33_C_per_m2": 0.61, "C33_GPa": 456}, "ions'_part_of_e33_C_per_m2": {"linear": -2.02, "between strains of ±0.5%": -2.03}}}, "tetragonal (P4₂/nmc)": {"mean_static_permittivity": {"r²SCAN+rVV10": 93.0, "PBEsol": 181.9, "LDA": 81.9}, "static_permittivity's_principal_values": {"r²SCAN+rVV10": [17.8, 72.7, 188.6], "PBEsol": [19.1, 56.1, 470.5], "LDA": [19.2, 72.3, 154.3]}, "mean_optical_permittivity": {"r²SCAN+rVV10": 4.76, "PBEsol": 5.17, "LDA": 5.21}, "gap_eV": {"r²SCAN+rVV10": 4.42, "PBEsol": 3.89, "LDA": 3.9}, "lattice_constants_A": {"r²SCAN+rVV10": [5.182, 5.045, 5.041], "PBEsol": [5.173, 5.048, 5.041], "LDA": [5.11, 5.003, 5.0]}, "share_of_Hf_and_Zr_with_eight_bonds_of_those_that_vacancies_allow": {"r²SCAN+rVV10": 0.76, "PBEsol": 0.66, "LDA": 0.93}, "no_value": {"r²SCAN+rVV10": "It's unstable against some strain, so nothing that rests on its stiffness is given.", "r²SCAN": "It relaxed to a structure nearer to the polar phase. It ended 0.06 Å rms from the pure polar phase, with 0 atoms over 0.7 Å from its sites, and 4% of the way to the Pbcn phase.", "HSE06": "It relaxed to a structure nearer to the polar phase. It ended 0.07 Å rms from the pure polar phase, with 0 atoms over 0.7 Å from its sites, and 6% of the way to the Pbcn phase."}, "what_explains_them_in_r²SCAN+rVV10": {"volume_per_cation_site_A3": 32.95, "density_g_per_cm3": 10.374, "by_element": {"Ta": {"coordination": 5.3, "bond_A": 1.98, "bader_charge_e": 3.02, "mean_born_charge_e": 6.16, "shift_against_O_pm_per_MV_per_cm": 3.93}, "Hf": {"coordination": 6.5, "bond_A": 2.13, "bader_charge_e": 2.74, "mean_born_charge_e": 5.26, "shift_against_O_pm_per_MV_per_cm": 5.4}, "Mg": {"coordination": 5.5, "bond_A": 2.098, "bader_charge_e": 1.77, "mean_born_charge_e": 2.29, "shift_against_O_pm_per_MV_per_cm": 3.22}, "O": {"coordination": 3.2, "bond_A": 2.119, "bader_charge_e": -1.36, "mean_born_charge_e": -2.61}}, "largest_shear_stress_that_the_held_shape_leaves_GPa": 0.9, "anions'_mean_tetragonal_shift_along_a_b_c_A": [0.29, 0.03, 0.03], "effective_polar_frequency_per_cm": 134, "ions'_part_of_the_permittivity_33": {"linear": 140.3, "between fields of ±1 MV/cm": 127.2}}}, "monoclinic (P2₁/c)": {"mean_static_permittivity": {"r²SCAN+rVV10": 17.8, "r²SCAN": 18.2, "PBEsol": 18.8, "LDA": 17.9, "HSE06": 17.5}, "static_permittivity's_principal_values": {"r²SCAN+rVV10": [14.5, 18.6, 20.3], "r²SCAN": [14.9, 18.9, 20.7], "PBEsol": [15.3, 19.4, 21.5], "LDA": [14.6, 18.6, 20.6], "HSE06": [14.7, 18.1, 19.8]}, "mean_optical_permittivity": {"r²SCAN+rVV10": 4.61, "r²SCAN": 4.58, "PBEsol": 4.99, "LDA": 5.02, "HSE06": 4.29}, "Hill_bulk_and_shear_moduli_GPa": {"r²SCAN+rVV10": [188, 102]}, "gap_eV": {"r²SCAN+rVV10": 4.1, "r²SCAN": 4.07, "PBEsol": 3.56, "LDA": 3.56, "HSE06": 5.22}, "lattice_constants_A": {"r²SCAN+rVV10": [5.253, 5.077, 5.17], "r²SCAN": [5.288, 5.101, 5.168], "PBEsol": [5.264, 5.085, 5.163], "LDA": [5.206, 5.036, 5.13], "HSE06": [5.295, 5.113, 5.16]}, "what_explains_them_in_r²SCAN+rVV10": {"angles_deg": [90.0, 90.0, 99.2], "volume_per_cation_site_A3": 34.02, "density_g_per_cm3": 10.045, "by_element": {"Ta": {"coordination": 6.7, "bond_A": 2.045, "bader_charge_e": 3.04, "mean_born_charge_e": 6.17, "shift_against_O_pm_per_MV_per_cm": 0.54}, "Hf": {"coordination": 6.7, "bond_A": 2.123, "bader_charge_e": 2.72, "mean_born_charge_e": 5.15, "shift_against_O_pm_per_MV_per_cm": 0.5}, "Mg": {"coordination": 6.3, "bond_A": 2.152, "bader_charge_e": 1.78, "mean_born_charge_e": 2.38, "shift_against_O_pm_per_MV_per_cm": 0.72}, "O": {"coordination": 3.4, "bond_A": 2.119, "bader_charge_e": -1.36, "mean_born_charge_e": -2.56}}, "largest_shear_stress_that_the_held_shape_leaves_GPa": 0.3, "effective_polar_frequency_per_cm": 343, "ions'_part_of_the_permittivity_33": {"linear": 13.9, "between fields of ±1 MV/cm": 13.9}}}}, "changes": {"from": "HfO2, stress-free", "the polar phase's mean static permittivity": {"r²SCAN+rVV10": 0.5, "r²SCAN": 0.6, "PBEsol": 0.5, "LDA": 0.4, "HSE06": 0.6, "methods_agree_on_the_sign": "yes"}, "the polar phase's e33, in C/m²": {"r²SCAN+rVV10": -0.01, "r²SCAN": -0.04, "PBEsol": 0.0, "LDA": 0.0, "HSE06": -0.03, "methods_agree_on_the_sign": "too close to tell"}, "the polar phase's d33 with its plane clamped, in pm/V": {"r²SCAN+rVV10": -0.09, "r²SCAN": -0.14, "PBEsol": -0.09, "LDA": -0.07, "HSE06": -0.16, "methods_agree_on_the_sign": "yes"}, "the tetragonal phase's mean static permittivity": {"r²SCAN+rVV10": 13.4, "PBEsol": 96.5, "LDA": 25.7, "methods_agree_on_the_sign": "yes"}, "the monoclinic phase's mean static permittivity": {"r²SCAN+rVV10": 0.5, "r²SCAN": 0.6, "PBEsol": 0.6, "LDA": 0.4, "HSE06": 0.5, "methods_agree_on_the_sign": "yes"}}, "r²SCAN+rVV10_structure_of_the_polar_phase": {"cell_A": [[10.447, 0.0, 0.0], [0.0, 10.007, 0.0], [0.0, 0.0, 10.069]], "fractional_positions": {"Ta": "0.9822 0.9912 0.9997; 0.4846 0.4885 0.5043", "Hf": "0.9837 0.9911 0.4995; 0.0139 0.7558 0.7507; 0.0180 0.7568 0.2490; 0.9800 0.4911 0.9960; 0.9805 0.4907 0.5038; 0.0125 0.2621 0.7521; 0.0146 0.2610 0.2524; 0.7651 0.9900 0.7488; 0.7655 0.9930 0.2481; 0.7312 0.7519 0.9928; 0.7360 0.7570 0.4974; 0.7681 0.4922 0.2520; 0.7352 0.2638 0.9961; 0.7340 0.2627 0.5068; 0.4848 0.9914 0.0007; 0.4849 0.9903 0.5008; 0.5176 0.7565 0.7521; 0.5173 0.7578 0.2502; 0.4854 0.4890 0.9994; 0.5183 0.2603 0.7515; 0.5187 0.2581 0.2507; 0.2665 0.9924 0.7503; 0.2673 0.9915 0.2506; 0.2343 0.7578 0.0013; 0.2344 0.7596 0.5009; 0.2646 0.4922 0.7513; 0.2664 0.4897 0.2506; 0.2350 0.2583 0.9983; 0.2315 0.2579 0.5006", "Mg": "0.7680 0.4983 0.7412", "O": "0.8671 0.8584 0.8771; 0.8834 0.8539 0.6242; 0.8668 0.8542 0.3717; 0.8908 0.8614 0.1210; 0.9340 0.5922 0.8228; 0.8170 0.5904 0.5580; 0.9380 0.5873 0.3170; 0.8172 0.5912 0.0736; 0.8738 0.3484 0.8786; 0.8808 0.3530 0.6253; 0.8670 0.3537 0.3761; 0.8824 0.3540 0.1268; 0.9377 0.0844 0.8241; 0.8164 0.0887 0.5696; 0.9349 0.0883 0.3167; 0.8195 0.0862 0.0615; 0.6156 0.8979 0.8734; 0.6326 0.8900 0.6238; 0.6171 0.8973 0.3729; 0.6358 0.8917 0.1231; 0.6804 0.6621 0.8185; 0.5608 0.6542 0.5612; 0.6854 0.6630 0.3154; 0.5636 0.6599 0.0689; 0.6123 0.3873 0.8804; 0.6237 0.4018 0.6233; 0.6139 0.3991 0.3800; 0.6342 0.3962 0.1284; 0.6865 0.1605 0.8158; 0.5678 0.1597 0.5702; 0.6866 0.1637 0.3199; 0.5698 0.1579 0.0726; 0.3662 0.8552 0.8754; 0.3828 0.8531 0.6246; 0.3684 0.8544 0.3752; 0.3827 0.8549 0.1258; 0.4322 0.5878 0.8186; 0.3200 0.5846 0.5638; 0.4383 0.5853 0.3257; 0.3159 0.5884 0.0712; 0.3645 0.3545 0.8739; 0.3848 0.3583 0.6233; 0.3698 0.3564 0.3790; 0.3842 0.3534 0.1257; 0.4339 0.0905 0.8207; 0.3173 0.0901 0.5700; 0.4340 0.0898 0.3198; 0.3159 0.0896 0.0695; 0.1115 0.8976 0.8792; 0.1335 0.8963 0.6258; 0.1185 0.8942 0.3750; 0.1312 0.8997 0.1224; 0.1865 0.6649 0.8175; 0.0697 0.6592 0.5704; 0.1878 0.6621 0.3169; 0.0680 0.6602 0.0692; 0.1191 0.3977 0.8752; 0.1325 0.3938 0.6264; 0.1175 0.3959 0.3760; 0.1333 0.3889 0.1254; 0.1834 0.1616 0.8178; 0.0651 0.1604 0.5674; 0.1843 0.1619 0.3177; 0.0622 0.1519 0.0641"}}, "notes_on_the_results": {"doubts": ["In r²SCAN+rVV10 and PBEsol the tetragonal cell has distorted with the cell's own period, and only 66 to 76% of the Hf and Zr that could have eight bonds keep them. That can halve its permittivity. The other methods are in a less distorted form.", "In r²SCAN+rVV10 the tetragonal cell would deform if it were wholly free, so its permittivity is only that of a held cell. The other methods weren't tested for that.", "The methods disagree widely on the tetragonal phase's mean static permittivity: from 81.9 to 181.9."]}, "run_times": ["one phase's search with PET-MAD, and its r²SCAN+rVV10 relaxations in our DFT code, 6 runs (96 atoms): 157 to 2,412 s each on 8 vCPUs (AMD EPYC, Intel Xeon).", "r²SCAN+rVV10 relaxations and responses to fields and strains, for 3 phases, in our DFT code (96 atoms): 3,773 s on 16 vCPUs (AMD EPYC).", "the phases relaxed again in r²SCAN, in our DFT code, with steps from PET-MAD (96 atoms): 262 s on 8 vCPUs (AMD EPYC).", "r²SCAN relaxations and responses to fields and strains, for 2 phases, in our DFT code (96 atoms): 2,266 s on 16 vCPUs (Intel Xeon).", "the phases relaxed again in PBEsol, in our DFT code, with steps from PET-MAD (96 atoms): 354 s on 8 vCPUs (Intel Xeon).", "PBEsol relaxations and responses to fields and strains, for 3 phases, in our DFT code (96 atoms): 2,025 s on 16 vCPUs (AMD EPYC).", "the phases relaxed again in LDA, in our DFT code, with steps from PET-MAD (96 atoms): 302 s on 8 vCPUs (Intel Xeon).", "LDA relaxations and responses to fields and strains, for 3 phases, in our DFT code (96 atoms): 1,402 s on 16 vCPUs (Intel Xeon).", "HSE06 relaxations and responses to fields and strains, for 3 phases, in our DFT code (96 atoms): 499 s on one H100."]}